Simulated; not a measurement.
{"formula": "RhGa", "space_group": "Pm-3m", "property": "relaxed structure and ground state", "method": {"name": "r²SCAN+D3", "program": "dft", "in_general": "The crystal is relaxed with density functional theory in a plane-wave PAW code, using r²SCAN+D3, with spin. That is r²SCAN, a meta-GGA functional, with the D3(BJ) correction for dispersion forces. DFT starts from a learned potential's guess (PET-MAD or PET-OMat) where that lies near the starting structure, and from the starting structure too where the guess goes far. A few collinear magnetic orders are tried wherever a moment survives, and the relaxation keeps the starting symmetry unless such an order lowers it. All this is at 0 K, for perfectly ordered crystals, without zero-point energy, spin–orbit coupling or a Hubbard U. D3 adds an attraction between pairs of atoms, whose strength goes by their elements and their numbers of neighbours. It is used with Becke–Johnson damping and without its three-body term. D4 has one, but its pair terms differ too, since they depend on charges and have other fitted numbers. In the binding between layers, chains or molecules, that difference outweighed the triples in about half of 38 crystals that we compared. For some elements the pairs' strength can change abruptly with the number of neighbours, which put steps of up to 75 meV per atom in the energies of their measured crystals as we scaled the cells. Such steps turned up with Cr, Mn, Fe, Co, Ni, Ge, Mo, Tc, Ru, Pd, In, Sn, W, Re, Tl and Pb, though seldom with some of them."}, "structure": {"cell": {"a": 2.989}, "sites": [["Rh", "1a", 0, 0, 0], ["Ga", "1b", 0.5, 0.5, 0.5]], "relaxed_in": "r²SCAN+D3", "starting_structure": "a measured one from the Crystallography Open Database", "before_relaxation": {"space_group": "Pm-3m", "cell": {"a": 3.003}, "sites": [["Rh", "1a", 0, 0, 0], ["Ga", "1b", 0.5, 0.5, 0.5]]}}, "values": {"volume_Å3_per_atom": 13.35, "density_g_per_cm3": 10.74, "formation_energy_eV_per_atom": -0.757, "band_gap_eV": 0.0, "magnetic_order": "none"}, "measured": ["Measured at an unlisted temperature: a = 3.003 Å (Schulz et al., Journal of Phase Equilibria, 1991; COD 1540930). The relaxed volume is 1.4% smaller."], "notes_on_the_results": {"notes": ["Relaxed RhGa: space group Pm-3m, 2 atoms in the primitive cell, 13.35 Å³ per atom, 10.74 g/cm³", "Neighbours: Rh has 8 Ga at 2.59 Å and 6 Rh at 2.99 Å. Ga has 8 Rh at 2.59 Å and 6 Ga at 2.99 Å.", "Formation energy: −0.757 eV per atom, from fcc Rh (space group Fm-3m) and α-Ga (space group Cmce).", "Magnetism: no moments. No lower state came from starting with parallel spins.", "Band gap (r²SCAN+D3): none, so it is a metal. Its electrons could fill whole bands, but these overlap the next by at least 1.49 eV. The density of states at the Fermi level, averaged over about 0.1 eV, is 0.29 per eV per atom."]}, "run_times": {"this_calculation": ["r²SCAN+D3 single point, 4 runs (2 atoms): from 4 s (2,048 k-points, light settings) to 6 s (500 k-points, spin-polarised) on 4 vCPUs, summing to 20 s.", "r²SCAN+D3 relaxation, 2 runs (2 atoms): 5 s (8,788 k-points, 4 steps) and 7 s (3,456 k-points, 5 steps) on 4 vCPUs.", "r²SCAN+D3 single point with band energies (2 atoms, 1,458 k-points, bands at 288 k-points): 5 s on 4 vCPUs (AMD EPYC).", "s-dftd3, D3 dispersion energies at several volumes (2 atoms): 1 s on 4 vCPUs (Intel Xeon).", "Together these used 2.5 vCPU-minutes."]}}